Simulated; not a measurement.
{"formula": "V2NiRu", "space_group": "P4/mmm", "property": "magnetic ground state among collinear orders", "method": {"name": "r²SCAN", "program": "dft", "known_error": "On metals of V to Ni other than oxides and halides in our tests, it told rightly whether a magnet has a net moment or is an antiferromagnet in 82 of 96, made strong magnets' net moments 14% too large on average, and gave moments to 13 of 22 that have no magnetic order. Its competing phases and elements may have used any of our builds. Put on one zero, their energies agreed within 0.13 meV per atom in nine of ten, but about one magnetic run in fifty ended in another state."}, "notes": ["The moments are spins alone, and a site's is that within a sphere whose radius is about 0.4 of its atom's shortest bond.", "Plain r²SCAN's moments in the antiferromagnetic metals that we tested were about right where the measured ones are large, but 1 to 2 μB too high where those are about 2 μB or less. Plain r²SCAN also gives moments, small or large, to many metals that have no magnetic order."], "caution": "Some of these results are doubtful; see the notes after them.", "structure": {"cell": {"a": 3.786, "c": 3.512}, "sites": [["V", "2e", 0, 0.5, 0.5], ["Ni", "1a", 0, 0, 0], ["Ru", "1c", 0.5, 0.5, 0]], "relaxed_in": "r²SCAN", "starting_structure": "a calculated one from the Alexandria database"}, "values": {"magnetic_order": "antiferromagnetic", "kind_of_order_is_decided_in_this_method": true, "net_moment_μB_per_formula_unit": 0.0, "site_moments_μB": {"V": [0.55, -0.55], "Ni": [0.24, -0.24, 0.0]}, "list_of_orders": [{"order": "the ground state's order (spins opposed in half of the V–V pairs at 2.68 Å, none at 3.51 Å and all of the Ni–V pairs at 4.58 Å)", "energy_meV_per_magnetic_atom": -4.9}, {"order": "parallel spins (0.4 μB on V and 0.1 μB on Ni)", "energy_meV_per_magnetic_atom": 0}, {"order": "no moments", "energy_meV_per_magnetic_atom": 2.5}]}, "ground_state": {"method": "r²SCAN", "program": "dft", "energy_above_hull_meV_per_atom": 107}, "notes_on_the_results": {"notes": ["By their coarse meshes of k-points, the list's energies can be several meV off.", "Spins are opposed in half of the V–V pairs at 2.68 Å and in none at 3.51 Å. DFT often gives a metal weak moments that the real one lacks, so this one's may not be real.", "This is the lowest state found from ten collinear starts. The list's distances and energies, per V, are from rougher runs with fewer k-points, on the structure relaxed from parallel spins. With the two compared states relaxed and with the full k-points, this state lies 7.1 meV per V below parallel spins. The list leaves out further states, from +3.0 up."]}}